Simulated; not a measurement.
{"formula": "Sc2CrRu3", "space_group": "P6_3/mmc", "property": "relaxed structure and formation energy", "method": {"name": "r²SCAN", "program": "dft", "known_error": "On magnetic metals in our tests, it missed measured formation enthalpies by 0.08 eV per atom and volumes by 2% on average. Its competing phases and elements may have used any of our builds. Put on one zero, their energies agreed within 0.13 meV per atom in nine of ten, but about one magnetic run in fifty ended in another state."}, "notes": ["A learned potential took the relaxation's first steps, and DFT finished it. No distortion of lower symmetry was looked for, except any that an order of spins or orbitals brings, so the crystal may be unstable against one.", "The hull is built from a list of measured and predicted phases of these elements, in the same method. Most of those were relaxed by a learned potential and then loosely by DFT, which in a few left the potential's cell as it was.", "In our tests the cohesive energies of 22 transition metals missed by 0.4 eV per atom on average, and a compound carries its elements' errors in proportion.", "The states at the Fermi level are averaged over about 0.1 eV.", "Our list of phases has no other structure of this formula, so none was compared.", "r²SCAN puts the magnetic metals Cr, Fe and Co too low in energy beside many of their compounds, so one that has been made can seem unstable, most of all where that element is among its competing phases. In our tests, the formation energies of CoSb, Co₂P, Zr₂Co, HfCo₂, FeGe, FeSi and Cr₃Si lay about 0.1 to 0.2 eV per atom above measured ones, but those of Pt's alloys with Cr or Fe (CrPt₃, FePt, FePt₃ and Fe₃Pt) lay about as far below.", "r²SCAN can give a metal moments that are too large, or that the real one lacks, and can choose the wrong order."], "structure": {"cell": {"a": 5.219, "c": 8.15}, "sites": [["Sc", "4f", "1/3", "2/3", 0.0663], ["Cr", "2a", 0, 0, 0], ["Ru", "6h", 0.8281, 0.6562, 0.25]], "relaxed_in": "r²SCAN", "before_relaxation": {"source": "a calculated one from the Alexandria database", "space_group": "P6_3/mmc", "cell": {"a": 5.286, "c": 7.93}, "sites": [["Sc", "4f", "1/3", "2/3", 0.0624], ["Cr", "2a", 0, 0, 0], ["Ru", "6h", 0.8295, 0.659, 0.25]]}}, "values": {"formation_energy_eV_per_atom": -0.338, "energy_above_hull_meV_per_atom": 50, "cohesive_energy_eV_per_atom": 5.41, "band_gap_eV": 0.0, "states_at_fermi_level_per_eV_per_atom": 0.85, "unenhanced_sommerfeld_coefficient_mJ_per_K2_per_mol_of_atoms": 2.01, "density_g_per_cm3": 7.69, "volume_Å3_per_atom": 16.02, "magnetic_order": "antiferromagnetic", "kind_of_order_is_decided_in_this_method": true, "net_moment_μB_per_formula_unit": 0.0, "dimensions_of_bonding": 3, "is_polar": false, "nearest_neighbours_Å": {"Ru–Ru": 2.53, "Cr–Ru": 2.56, "Sc–Ru": 2.96}, "neighbours": {"Sc": "9 Ru (3 at 2.96 and 6 at 3.01 Å), 4 Sc (1 at 2.99 and 3 at 3.20 Å) and 3 Cr at 3.06 Å", "Cr": "6 Ru at 2.56 Å and 6 Sc at 3.06 Å [icosahedron]", "Ru": "4 Ru (2 at 2.53 and 2 at 2.69 Å), 2 Cr at 2.56 Å and 6 Sc (2 at 2.96 and 4 at 3.01 Å) [icosahedron]"}, "lowest_mixture_of_other_formulas": [{"formula": "ScRu2", "space_group": "P6_3/mmc", "share_of_atoms": 0.5, "formation_energy_eV_per_atom": -0.404, "structure_is_from": "the Materials Project"}, {"formula": "ScRu", "space_group": "Pm-3m", "share_of_atoms": 0.333, "formation_energy_eV_per_atom": -0.559, "structure_is_from": "the Materials Project"}, {"formula": "Cr", "share_of_atoms": 0.167}], "energy_above_that_mixture_meV_per_atom": 50}, "notes_on_the_results": {"notes": ["The formation energy is relative to hcp Sc (ferromagnetic in r²SCAN, unlike the real metal; the moments lower that metal by about 40 meV per Sc atom), antiferromagnetic bcc Cr and hcp Ru."]}, "run_times": {"relaxation_and_ground_state": ["The learned potential PET-OMat, first guess at the structure, which DFT may not use (12 atoms): 8 s on 4 vCPUs (AMD EPYC).", "r²SCAN single point, 2 runs (12 atoms, spin-polarised): 31 s (75 k-points) and 64 s (320 k-points, light settings) on 4 vCPUs (AMD EPYC).", "r²SCAN relaxation, 3 runs (spin-polarised): from 14 s (12 atoms, 245 k-points, 5 steps) to 51 s (24 atoms, 108 k-points, 6 steps) on 16 vCPUs (AMD EPYC), summing to 81 s.", "r²SCAN single point, 3 runs (12 atoms, light settings): from 10 s (320 k-points) to 23 s (384 k-points, spin-polarised) on 4 vCPUs (AMD EPYC), summing to 52 s.", "r²SCAN single point, 8 runs (spin-polarised): from 10 s (12 atoms, 320 k-points, light settings) to 48 s (24 atoms, 256 k-points, light settings) on 16 vCPUs (AMD EPYC), summing to 2.9 min.", "r²SCAN single point with band energies (12 atoms, 600 k-points, bands at 173 k-points, spin-polarised): 42 s on 16 vCPUs (AMD EPYC).", "Together these used 90 vCPU-minutes."]}}